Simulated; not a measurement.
{"material": "amorphous SiO₂/largely crystalline HfO₂ with an oxide layer of 75% Te and 25% Dy", "family": "dipole layers between amorphous silica and largely crystalline hafnia", "design": {"dopant": "Te", "codopant": "Dy", "share": 25}, "added_cations_1e14_per_cm2": {"Dy": 1.81, "Te": 5.44}, "method": "Learned potentials made this structure. NEP89 quenched the two films, and PET-MAD relaxed them, and then, with every mass set to 25 u, melted the middle of the stack at 5000 K, held it at 3200 K for 4.5 ps, cooled it to 1400 K in 9 ps and then to 100 K, and relaxed it. r²SCAN in our DFT code at 500 eV (PAW, Γ point, dipole correction) then relaxed it for up to 12 steps, towards 0.12 eV/Å. Atoms tagged 0 stayed where the potentials put them, and those tagged 2 moved as one body. The undoped stacks' and crystalline oxides' values were calculated beforehand in our DFT code, with the same PAW files. A threshold shift is the vacuum step of a blank, which is the same stack with a layer of HfO₂, less this stack's. The learned potential is poor for open 4f shells, so it melted Y in place of Dy, and only the DFT relaxation tells the two apart. There Dy is trivalent, with its 4f electrons held in the core, so their levels are left out of the gap.", "check_against_measurements": "This method missed its check: for six elements, differences between mean shifts were 0.32 V off, where 0.25 was allowed and predicting no change gives 0.44. That supports a large change's direction, and not its size. The other quantities are unchecked. Measured with Dy alone, in other stacks: about −0.25 V from a 1 nm cap, of which an unknown share reached the interface (Van Elshocht et al., Journal of Vacuum Science and Technology B 27, 209, 2009). No measured shift was compared for Te.", "limits": "There is no silicon channel, gate metal or fixed charge, and the layer was put at the interface by hand. The potentials have no explicit long-range electrostatics. PET-MAD's energies favour large dipoles more than r²SCAN's do, so it probably exaggerates differences between layers. The slab's free faces can set its gap. The melt's height is fixed by an assumed volume for each oxide, which the added thickness mostly repeats.", "note": "This is one small glass. Its step scatters from glass to glass by 0.6 to 1.2 V, depending on the layer, so only the mean of many is a prediction. A state's shares are as our DFT code divides it among the atoms, and another division would give other shares.", "caution": "Some of these results are doubtful; see the notes after them.", "zero_of_the_shifts": "The blank only adds HfO₂ to HfO₂, which should shift nothing, yet its vacuum step lies 0.26 ± 0.05 V from that of the stack with no layer, for an unknown cause. So the zero of these shifts is unsure by about that much, and those from the blank were mostly more negative than the measured ones.", "threshold_shift_of_all_cells_V": {"mean": -0.775, "standard_error": 0.076, "cells": 127, "mean_from_the_stack_with_no_layer": -0.503}, "r2SCAN": {"vacuum_step_hafnia_less_silica_eV": -1.561, "slab_gap_eV": 3.128, "highest_filled_state_shares": {"O": 0.76, "Si": 0.0, "Hf": 0.03, "Te": 0.2, "Dy": 0.0}, "lowest_empty_state_shares": {"O": 0.47, "Si": 0.01, "Hf": 0.06, "Te": 0.46, "Dy": 0.0}, "threshold_shift_V": 0.645, "largest_force_left_eV_per_angstrom": 0.076, "dopants": {"Dy": {"effective_coordination_number": 4.66, "oxygen_bond_angstrom": 2.224, "share_of_its_oxygens_on_Si": 0.7, "share_of_its_oxygens_on_Hf": 0.3}, "Te": {"effective_coordination_number": 3.31, "oxygen_bond_angstrom": 1.931, "share_of_its_oxygens_on_Si": 0.33, "share_of_its_oxygens_on_Hf": 0.57}}, "Si_O_Si_bridges": 40, "oxygens_on_one_Si": 16, "O_O_bonds": 0}, "structure_from_the_learned_potentials": {"cell_angstrom": [10.5, 10.5, 30.0], "elements": "O O O O O O O O O O Si O O Si O Si O Si Si Si O O Si O Si Si O O O O O O O O O Si Si Si Si O O O O Si Si Si Si O O O O O O Si O Si Si Si O Si Si O O O Si O O O O O O O O O Hf O O Hf O O O O Hf Hf O Hf Hf O O O O O O O Hf Hf Hf O O O Hf O O O O Hf O O O O O Hf Hf O O O O Hf O O O Hf Hf O O Hf Hf O O O Hf O Hf O O Hf Hf O Hf O Hf O O O Te Te O Te Dy O Te O O O O Dy O O O O O O O O O Te Te", "tags": "11111101011001100110110011000111111010000000110010101101010001010100000021221212222211112112111112211221111222121222221121212211222221111121221111111111111111111111111", "positions_angstrom": [[2.142, 4.639, 10.775], [2.789, 6.363, 12.669], [9.549, 10.171, 10.817], [1.51, 0.174, 9.846], [10.084, 4.143, 10.48], [7.707, 1.712, 14.673], [4.453, 9.65, 6.785], [9.49, 0.557, 13.245], [8.537, 1.467, 6.337], [8.939, 6.564, 11.034], [3.332, 5.325, 11.612], [7.376, 3.233, 5.024], [0.946, 4.693, 7.026], [6.477, 2.023, 15.636], [5.654, 0.14, 10.598], [6.876, 3.673, 8.947], [5.668, 2.308, 6.549], [5.973, 9.341, 11.54], [1.061, 3.512, 10.401], [7.638, 4.477, 6.065], [7.55, 4.65, 10.018], [6.967, 2.114, 9.43], [7.037, 1.801, 5.809], [3.736, 7.984, 8.844], [9.301, 1.669, 14.411], [10.462, 10.289, 9.522], [4.227, 7.091, 6.438], [0.634, 2.072, 6.617], [2.06, 8.692, 6.919], [9.625, 8.394, 12.802], [6.746, 3.236, 16.646], [4.361, 5.998, 10.571], [7.417, 9.649, 12.21], [1.132, 2.268, 11.469], [9.807, 5.738, 13.283], [10.15, 5.696, 7.049], [8.892, 6.916, 12.639], [1.544, 3.213, 7.355], [5.978, 0.838, 9.196], [6.539, 0.26, 5.432], [0.088, 8.867, 8.751], [5.784, 6.479, 8.414], [7.687, 3.846, 7.563], [4.573, 2.698, 7.674], [3.937, 7.719, 16.327], [4.944, 7.156, 9.616], [0.469, 8.68, 7.169], [9.09, 5.178, 5.924], [5.934, 8.09, 10.485], [5.279, 3.87, 8.589], [4.563, 6.671, 15.241], [10.352, 9.984, 6.393], [4.12, 4.029, 12.388], [9.022, 9.82, 12.29], [9.738, 0.863, 8.524], [9.75, 4.781, 14.582], [5.798, 6.813, 6.807], [9.045, 5.312, 10.029], [4.536, 1.378, 8.63], [9.944, 0.983, 6.923], [3.575, 8.362, 7.255], [3.332, 7.066, 17.681], [6.461, 5.6, 5.978], [1.168, 0.526, 19.443], [6.073, 9.755, 6.648], [5.196, 2.465, 14.695], [9.519, 5.755, 8.542], [6.605, 8.215, 6.496], [3.15, 3.108, 7.014], [6.627, 10.364, 8.064], [1.504, 2.949, 8.942], [10.481, 7.232, 6.652], [4.643, 1.357, 23.159], [8.195, 2.778, 18.876], [1.141, 8.078, 24.549], [1.138, 9.332, 22.966], [6.636, 5.985, 17.504], [6.389, 5.493, 23.448], [2.902, 0.122, 21.404], [1.143, 6.606, 23.161], [6.389, 4.119, 24.919], [8.137, 9.334, 22.966], [9.89, 5.495, 23.448], [4.642, 2.826, 24.55], [1.401, 5.605, 19.281], [1.159, 4.13, 20.75], [2.877, 1.462, 18.942], [10.174, 8.466, 19.954], [8.14, 6.609, 23.158], [2.182, 0.993, 16.968], [2.959, 5.313, 21.305], [1.144, 4.081, 22.969], [4.966, 7.658, 20.022], [6.389, 10.173, 21.183], [0.826, 4.881, 17.38], [1.081, 9.65, 20.838], [4.476, 9.489, 20.778], [2.892, 1.679, 24.976], [2.89, 4.12, 24.927], [5.344, 8.554, 16.611], [9.454, 8.196, 18.102], [9.886, 1.68, 24.976], [2.892, 6.93, 24.976], [0.339, 9.236, 17.094], [8.075, 5.137, 19.43], [6.481, 6.383, 19.53], [9.943, 5.038, 21.367], [6.39, 9.37, 24.924], [8.141, 1.362, 23.15], [4.64, 6.609, 23.157], [3.016, 2.78, 20.572], [9.888, 0.244, 23.449], [4.744, 3.765, 20.946], [6.389, 6.928, 24.975], [9.89, 6.93, 24.974], [4.646, 9.333, 22.964], [4.638, 4.081, 22.968], [2.89, 0.244, 23.448], [7.716, 7.92, 19.524], [9.875, 3.507, 17.18], [1.139, 1.357, 23.166], [3.1, 6.636, 19.651], [4.642, 8.078, 24.548], [2.561, 8.279, 20.52], [2.891, 9.371, 24.917], [8.14, 2.828, 24.545], [8.214, 3.735, 20.831], [4.216, 0.016, 19.105], [8.14, 4.086, 22.963], [6.395, 1.677, 24.973], [8.14, 8.078, 24.55], [9.889, 4.122, 24.92], [6.393, 0.241, 23.448], [10.024, 2.646, 20.558], [4.399, 2.652, 18.149], [8.111, 4.487, 17.47], [8.252, 9.53, 20.7], [6.396, 2.778, 20.93], [1.14, 2.83, 24.553], [7.859, 8.674, 16.756], [2.891, 5.492, 23.453], [9.885, 9.371, 24.921], [6.174, 0.629, 16.429], [6.29, 5.358, 21.301], [2.466, 0.836, 11.399], [6.529, 9.752, 17.7], [9.759, 6.285, 17.625], [1.185, 10.382, 15.847], [3.078, 8.314, 13.379], [2.849, 8.652, 15.566], [3.566, 3.273, 14.061], [10.106, 1.105, 15.733], [2.725, 4.388, 16.914], [0.606, 5.07, 15.406], [2.852, 1.688, 13.492], [6.789, 6.964, 15.405], [1.177, 3.134, 18.78], [9.74, 3.197, 14.093], [9.812, 0.072, 21.398], [7.481, 6.985, 13.393], [4.65, 5.071, 19.198], [4.846, 9.147, 12.647], [8.393, 5.155, 15.465], [8.397, 10.284, 18.815], [1.864, 9.936, 12.463], [9.988, 1.973, 18.672], [4.539, 4.315, 17.32]]}, "structure_after_r2SCAN": {"cell_angstrom": [10.5, 10.5, 30.0], "elements": "O O O O O O O O O O Si O O Si O Si O Si Si Si O O Si O Si Si O O O O O O O O O Si Si Si Si O O O O Si Si Si Si O O O O O O Si O Si Si Si O Si Si O O O Si O O O O O O O O O Hf O O Hf O O O O Hf Hf O Hf Hf O O O O O O O Hf Hf Hf O O O Hf O O O O Hf O O O O O Hf Hf O O O O Hf O O O Hf Hf O O Hf Hf O O O Hf O Hf O O Hf Hf O Hf O Hf O O O Te Te O Te Dy O Te O O O O Dy O O O O O O O O O Te Te", "tags": "11111101011001100110110011000111111010000000110010101101010001010100000021221212222211112112111112211221111222121222221121212211222221111121221111111111111111111111111", "positions_angstrom": [[2.138, 4.637, 10.772], [2.778, 6.366, 12.661], [9.554, 10.18, 10.804], [1.515, 0.181, 9.83], [10.084, 4.159, 10.492], [7.681, 1.87, 14.571], [4.453, 9.65, 6.785], [9.462, 0.612, 13.205], [8.537, 1.467, 6.337], [8.92, 6.597, 11.001], [3.326, 5.332, 11.603], [7.376, 3.233, 5.024], [0.946, 4.693, 7.026], [6.442, 2.093, 15.543], [5.641, 0.137, 10.591], [6.876, 3.673, 8.947], [5.668, 2.308, 6.549], [5.966, 9.346, 11.535], [1.054, 3.514, 10.398], [7.638, 4.477, 6.065], [7.554, 4.648, 10.019], [6.966, 2.113, 9.43], [7.037, 1.801, 5.809], [3.736, 7.984, 8.844], [9.274, 1.746, 14.346], [10.468, 10.291, 9.513], [4.227, 7.091, 6.438], [0.634, 2.072, 6.617], [2.06, 8.692, 6.919], [9.604, 8.431, 12.795], [6.683, 3.285, 16.59], [4.356, 5.998, 10.563], [7.409, 9.68, 12.19], [1.123, 2.258, 11.451], [9.777, 5.787, 13.244], [10.15, 5.696, 7.049], [8.864, 6.96, 12.599], [1.544, 3.213, 7.355], [5.978, 0.838, 9.196], [6.539, 0.26, 5.432], [0.088, 8.867, 8.751], [5.784, 6.479, 8.414], [7.687, 3.846, 7.563], [4.573, 2.698, 7.674], [3.889, 7.803, 16.295], [4.942, 7.156, 9.614], [0.469, 8.68, 7.169], [9.09, 5.178, 5.924], [5.927, 8.09, 10.49], [5.279, 3.87, 8.589], [4.52, 6.774, 15.192], [10.352, 9.984, 6.393], [4.106, 4.04, 12.384], [9.01, 9.857, 12.272], [9.738, 0.863, 8.524], [9.722, 4.837, 14.542], [5.798, 6.813, 6.807], [9.042, 5.32, 10.026], [4.536, 1.378, 8.63], [9.944, 0.983, 6.923], [3.575, 8.362, 7.255], [3.317, 7.137, 17.654], [6.461, 5.6, 5.978], [1.145, 0.554, 19.388], [6.073, 9.755, 6.648], [5.148, 2.503, 14.62], [9.519, 5.755, 8.542], [6.605, 8.215, 6.496], [3.15, 3.108, 7.014], [6.627, 10.364, 8.064], [1.504, 2.949, 8.942], [10.481, 7.232, 6.652], [4.593, 1.365, 23.116], [8.145, 2.815, 18.817], [1.091, 8.086, 24.505], [1.088, 9.34, 22.922], [6.576, 6.036, 17.444], [6.34, 5.501, 23.405], [2.854, 0.145, 21.368], [1.093, 6.614, 23.118], [6.339, 4.127, 24.875], [8.087, 9.342, 22.922], [9.84, 5.503, 23.405], [4.592, 2.834, 24.507], [1.348, 5.663, 19.254], [1.102, 4.175, 20.692], [2.832, 1.491, 18.856], [10.133, 8.504, 19.895], [8.09, 6.617, 23.115], [2.092, 1.034, 16.894], [2.922, 5.332, 21.256], [1.094, 4.088, 22.925], [4.919, 7.673, 20.007], [6.336, 10.192, 21.15], [0.76, 4.955, 17.349], [1.034, 9.69, 20.786], [4.419, 9.515, 20.733], [2.842, 1.687, 24.933], [2.84, 4.128, 24.884], [5.286, 8.656, 16.564], [9.401, 8.261, 18.058], [9.836, 1.688, 24.932], [2.842, 6.938, 24.933], [0.269, 9.286, 17.013], [8.014, 5.168, 19.375], [6.434, 6.42, 19.473], [9.894, 5.065, 21.314], [6.34, 9.378, 24.881], [8.091, 1.37, 23.107], [4.591, 6.616, 23.114], [3.0, 2.812, 20.471], [9.838, 0.252, 23.406], [4.699, 3.805, 20.906], [6.339, 6.936, 24.932], [9.84, 6.938, 24.931], [4.596, 9.341, 22.92], [4.588, 4.089, 22.924], [2.84, 0.252, 23.405], [7.671, 7.944, 19.496], [9.82, 3.575, 17.144], [1.09, 1.365, 23.122], [3.06, 6.67, 19.615], [4.592, 8.086, 24.505], [2.511, 8.31, 20.474], [2.841, 9.379, 24.874], [8.09, 2.836, 24.501], [8.152, 3.769, 20.774], [4.163, 0.044, 19.06], [8.091, 4.094, 22.919], [6.345, 1.685, 24.93], [8.09, 8.086, 24.506], [9.839, 4.13, 24.877], [6.343, 0.249, 23.405], [9.966, 2.688, 20.488], [4.31, 2.665, 17.96], [8.046, 4.537, 17.401], [8.198, 9.558, 20.657], [6.342, 2.806, 20.87], [1.09, 2.838, 24.51], [7.789, 8.719, 16.714], [2.841, 5.5, 23.41], [9.835, 9.379, 24.878], [6.221, 0.657, 16.292], [6.241, 5.384, 21.249], [2.462, 0.847, 11.37], [6.483, 9.833, 17.618], [9.693, 6.346, 17.586], [1.102, 10.437, 15.772], [3.069, 8.326, 13.361], [2.79, 8.721, 15.535], [3.502, 3.297, 14.032], [10.039, 1.155, 15.68], [2.667, 4.516, 16.902], [0.56, 5.159, 15.383], [2.812, 1.712, 13.471], [6.732, 7.043, 15.346], [1.114, 3.188, 18.728], [9.774, 3.258, 14.05], [9.762, 0.092, 21.354], [7.448, 7.031, 13.342], [4.608, 5.073, 19.12], [4.852, 9.159, 12.66], [8.354, 5.201, 15.411], [8.355, 10.3, 18.769], [1.863, 9.95, 12.425], [9.929, 2.033, 18.6], [4.47, 4.362, 17.24]]}, "notes_on_the_results": {"known_limit": "Where our DFT code holds a lanthanide's 4f shell in the core, it uses pslibrary's PAW files with an added f projector. That projector was set by agreement with VASP, so a repeat in VASP isn't wholly independent. "}, "run_times": ["melt and quench of 2 cells with the learned potential PET-MAD, 64 runs (167 atoms): 2,079 to 9,464 s each on 4 vCPUs (AMD EPYC, Intel Xeon).", "r²SCAN relaxation in our DFT code, 127 runs (167 atoms): 166 to 764 s each on 16 vCPUs (AMD EPYC, Intel Xeon).", "HSE06 single point in our DFT code, 4 runs (167 atoms): 463 to 773 s each on 16 vCPUs (AMD EPYC)."]}